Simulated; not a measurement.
{"formula": "Rb2MoO4", "space_group": "Pnma", "property": "phonon spectrum", "method": {"name": "harmonic phonons by finite displacements in r²SCAN", "program": "Our DFT code for the forces and phonopy 4.13 for the interpolation, with our own scripts for the force constants and sums", "known_error": "In our tests of r²SCAN, 11 of 136 crystals with a measured structure had an imaginary mode, and in 7 crystals whose lowest mode was at 20i to 73i cm⁻¹, VASP's lay within 9 cm⁻¹ of it."}, "notes": ["The force constants are from frozen waves at 8 distinct wavevectors, on a superlattice that is at least 12 Å across.", "The LO–TO splitting is from Born charges and ε∞ found by perturbation theory in our DFT code with r²SCAN.", "The optical frequencies at Γ are without the shift of the longitudinal modes.", "The zone's boundary is listed only where a wave doubles the cell.", "The dispersion's lines are in the reciprocal axes of the conventional cell, and run from Γ up to the wave that doubles the primitive cell. A point with * is interpolated, which is least sure for the lowest branches, and can make a real mode imaginary. At ζ = 0 the longitudinal modes have their shift for that direction. A mode with * that lies below the lowest calculated one may be the interpolation's own error.", "A negative frequency is an imaginary one.", "Wavevectors q are in the reciprocal axes of the conventional cell.", "The remaining notes are on the crystal's structure and ground state.", "A real form can lie above another if it is made at high pressure or temperature. DFT can also misrank two forms, as r²SCAN puts rutile above anatase, and hcp Co above bcc.", "In a wide-gap oxide of Ti, V, Nb, Ta, Mo or W, the gap in r²SCAN is typically 0 to 15% below the measured edge of absorption, by our tests."], "caution": "Some of these results are doubtful; see the notes after them.", "values": {"has_imaginary_modes": true, "most_imaginary_frequency_cm-1": -37, "most_imaginary_at": "q = (1/2, 0, 0)", "highest_frequency_cm-1": 919, "optical_frequencies_at_gamma_cm-1": [-28, -27, -14, 21, 30, 38, 42, 44, 47, 53, 53, 54, 57, 57, 58, 59, 67, 69, 75, 75, 75, 77, 79, 80, 80, 86, 89, 91, 93, 97, 100, 101, 101, 105, 106, 106, 108, 110, 115, 115, 116, 118, 119, 121, 122, 301, 302, 305, 308, 309, 312, 313, 314, 316, 318, 323, 324, 325, 327, 330, 335, 342, 342, 348, 349, 828, 833, 838, 838, 838, 840, 841, 845, 859, 863, 875, 886, 912, 912, 914, 914], "highest_longitudinal_frequency_at_gamma_cm-1": 919, "frequencies_at_zone_boundary_cm-1": {"q = (1/2, 0, 0)": [-37, -37, 29, 29, 33, 33, 34, 34, 47, 47, 48, 48, 52, 52, 59, 59, 60, 60, 70, 70, 71, 71, 77, 77, 79, 79, 86, 86, 86, 86, 91, 91, 96, 96, 101, 101, 103, 103, 106, 106, 114, 114, 116, 116, 116, 116, 133, 133, 303, 303, 306, 306, 306, 306, 318, 318, 319, 319, 321, 321, 327, 327, 333, 333, 340, 340, 343, 343, 830, 830, 838, 838, 839, 839, 851, 851, 876, 876, 891, 891, 912, 912, 917, 917], "q = (0, 0, 1/2)": [-23, -23, 25, 25, 26, 26, 39, 39, 44, 44, 46, 46, 46, 46, 52, 52, 63, 63, 64, 64, 68, 68, 70, 70, 76, 76, 78, 78, 86, 86, 90, 90, 95, 95, 105, 105, 105, 105, 112, 112, 115, 115, 118, 118, 120, 120, 131, 131, 302, 302, 307, 307, 311, 311, 315, 315, 316, 316, 325, 325, 327, 327, 333, 333, 342, 342, 349, 349, 832, 832, 838, 838, 839, 839, 852, 852, 867, 867, 890, 890, 912, 912, 914, 914], "q = (0, 1/2, 1/2)": [-19, -19, 26, 26, 35, 35, 42, 42, 45, 45, 46, 46, 59, 59, 63, 63, 65, 65, 68, 68, 71, 71, 73, 73, 82, 82, 87, 87, 89, 89, 93, 93, 98, 98, 103, 103, 108, 108, 110, 110, 117, 117, 120, 120, 120, 120, 122, 122, 302, 302, 303, 303, 310, 310, 312, 312, 318, 318, 326, 326, 326, 326, 337, 337, 344, 344, 348, 348, 828, 828, 834, 834, 846, 846, 858, 858, 859, 859, 898, 898, 912, 912, 912, 912], "q = (1/2, 0, 1/2)": [-16, -16, 27, 27, 32, 32, 40, 40, 41, 41, 42, 42, 58, 58, 59, 59, 61, 61, 67, 67, 70, 70, 75, 75, 79, 79, 83, 83, 85, 85, 94, 94, 100, 100, 101, 101, 103, 103, 105, 105, 111, 111, 116, 116, 122, 122, 126, 126, 304, 304, 306, 306, 308, 308, 316, 316, 318, 318, 323, 323, 327, 327, 333, 333, 340, 340, 341, 341, 834, 834, 838, 838, 839, 839, 848, 848, 879, 879, 887, 887, 912, 912, 917, 917], "q = (0, 1/2, 0)": [17, 17, 18, 18, 44, 44, 44, 44, 48, 48, 54, 54, 55, 55, 58, 58, 62, 62, 64, 64, 68, 68, 74, 74, 78, 78, 82, 82, 92, 92, 98, 98, 100, 100, 104, 104, 108, 108, 110, 110, 116, 116, 120, 120, 120, 120, 122, 122, 301, 301, 306, 306, 311, 311, 312, 312, 319, 319, 324, 324, 326, 326, 337, 337, 344, 344, 346, 346, 832, 832, 833, 833, 849, 849, 850, 850, 864, 864, 897, 897, 912, 912, 912, 912], "q = (1/2, 1/2, 1/2)": [30, 30, 30, 30, 44, 44, 44, 44, 52, 52, 52, 52, 61, 61, 61, 61, 67, 67, 67, 67, 73, 73, 73, 73, 87, 87, 87, 87, 91, 91, 91, 91, 101, 101, 101, 101, 106, 106, 106, 106, 114, 114, 114, 114, 121, 121, 121, 121, 306, 306, 306, 306, 311, 311, 311, 311, 324, 324, 324, 324, 330, 330, 330, 330, 337, 337, 337, 337, 831, 831, 831, 831, 852, 852, 852, 852, 882, 882, 882, 882, 914, 914, 914, 914], "q = (1/2, 1/2, 0)": [40, 40, 40, 40, 48, 48, 48, 48, 49, 49, 49, 49, 58, 58, 58, 58, 67, 67, 67, 67, 74, 74, 74, 74, 80, 80, 80, 80, 95, 95, 95, 95, 101, 101, 101, 101, 104, 104, 104, 104, 115, 115, 115, 115, 122, 122, 122, 122, 306, 306, 306, 306, 313, 313, 313, 313, 320, 320, 320, 320, 330, 330, 330, 330, 337, 337, 337, 337, 830, 830, 830, 830, 855, 855, 855, 855, 880, 880, 880, 880, 914, 914, 914, 914]}, "dispersion_cm-1": {"(ζ, 0, 0)": {"ζ = 0": [-28, -27, -14, 0, 0, 0, 21, 30, 38, 42, 44, 47, 53, 53, 55, 57, 57, 57, 59, 67, 69, 75, 75, 75, 77, 79, 80, 80, 86, 89, 91, 93, 97, 101, 101, 101, 105, 106, 107, 108, 110, 115, 115, 116, 118, 119, 121, 154, 301, 302, 305, 308, 309, 313, 313, 314, 316, 318, 323, 324, 325, 327, 330, 335, 342, 348, 349, 350, 828, 833, 838, 838, 838, 840, 841, 859, 863, 875, 884, 904, 912, 912, 914, 919], "ζ = 1/4*": [-38, -27, 17, 19, 20, 27, 31, 39, 39, 44, 48, 50, 51, 51, 54, 54, 60, 61, 63, 69, 70, 73, 75, 78, 78, 80, 80, 82, 86, 88, 91, 95, 98, 98, 98, 101, 101, 105, 105, 109, 113, 113, 116, 116, 119, 119, 121, 148, 302, 302, 305, 307, 309, 310, 312, 316, 318, 319, 321, 323, 326, 328, 331, 335, 340, 345, 345, 348, 828, 832, 838, 838, 839, 839, 843, 858, 870, 878, 881, 900, 912, 912, 915, 919], "ζ = 1/3*": [-38, -31, 22, 24, 26, 29, 35, 38, 45, 46, 48, 49, 49, 52, 54, 55, 61, 62, 65, 70, 71, 73, 73, 79, 80, 81, 82, 82, 86, 89, 91, 94, 94, 98, 99, 101, 101, 105, 105, 109, 112, 114, 116, 116, 117, 118, 124, 143, 303, 303, 305, 306, 308, 308, 315, 317, 318, 320, 321, 322, 327, 328, 332, 334, 339, 343, 344, 346, 829, 831, 838, 838, 839, 839, 846, 856, 873, 880, 882, 898, 912, 912, 916, 918], "ζ = 1/2": [-37, -37, 29, 29, 33, 33, 34, 34, 47, 47, 48, 48, 52, 52, 59, 59, 60, 60, 70, 70, 71, 71, 77, 77, 79, 79, 86, 86, 86, 86, 91, 91, 96, 96, 101, 101, 103, 103, 106, 106, 114, 114, 116, 116, 116, 116, 133, 133, 303, 303, 306, 306, 306, 306, 318, 318, 319, 319, 321, 321, 327, 327, 333, 333, 340, 340, 343, 343, 830, 830, 838, 838, 839, 839, 851, 851, 876, 876, 891, 891, 912, 912, 917, 917]}, "(0, ζ, 0)": {"ζ = 0": [-28, -27, -4, 0, 0, 0, 21, 30, 38, 42, 44, 47, 53, 53, 54, 57, 57, 57, 60, 67, 69, 75, 75, 77, 79, 80, 80, 86, 89, 90, 91, 93, 97, 100, 101, 101, 105, 106, 108, 110, 115, 115, 116, 118, 119, 121, 122, 135, 302, 302, 305, 308, 309, 313, 313, 314, 316, 323, 324, 325, 325, 327, 330, 335, 342, 342, 348, 349, 828, 833, 838, 838, 840, 841, 845, 859, 863, 875, 886, 899, 912, 912, 914, 914], "ζ = 1/4*": [-21, -13, 18, 19, 29, 37, 40, 42, 45, 45, 48, 50, 53, 54, 55, 59, 59, 63, 63, 65, 66, 71, 72, 77, 78, 78, 80, 84, 87, 90, 91, 96, 96, 98, 103, 106, 107, 108, 110, 111, 112, 115, 118, 119, 119, 120, 124, 129, 300, 304, 305, 309, 310, 312, 312, 314, 314, 323, 324, 324, 325, 329, 330, 335, 342, 343, 348, 348, 828, 832, 836, 836, 842, 847, 848, 856, 864, 869, 890, 899, 912, 912, 913, 914], "ζ = 1/2": [17, 17, 18, 18, 44, 44, 44, 44, 48, 48, 54, 54, 55, 55, 58, 58, 62, 62, 64, 64, 68, 68, 74, 74, 78, 78, 82, 82, 92, 92, 98, 98, 100, 100, 104, 104, 108, 108, 110, 110, 116, 116, 120, 120, 120, 120, 122, 122, 301, 301, 306, 306, 311, 311, 312, 312, 319, 319, 324, 324, 326, 326, 337, 337, 344, 344, 346, 346, 832, 832, 833, 833, 849, 849, 850, 850, 864, 864, 897, 897, 912, 912, 912, 912]}, "(0, 0, ζ)": {"ζ = 0": [-28, -27, -14, 0, 0, 0, 21, 30, 38, 42, 47, 48, 53, 53, 54, 57, 57, 59, 67, 67, 69, 75, 75, 75, 77, 79, 80, 80, 86, 89, 91, 93, 97, 100, 101, 101, 106, 106, 108, 110, 115, 115, 116, 117, 118, 121, 122, 140, 301, 302, 305, 308, 309, 313, 313, 314, 318, 318, 324, 325, 327, 329, 330, 335, 342, 342, 348, 349, 828, 838, 838, 838, 840, 841, 845, 858, 859, 875, 886, 892, 912, 912, 914, 914], "ζ = 1/4*": [-26, -22, -10, 14, 24, 24, 25, 31, 40, 41, 46, 46, 51, 52, 53, 56, 60, 62, 64, 68, 68, 73, 74, 75, 76, 77, 78, 82, 82, 89, 90, 92, 92, 97, 103, 105, 106, 106, 110, 111, 115, 116, 117, 118, 119, 120, 123, 138, 301, 302, 306, 308, 310, 313, 313, 314, 317, 318, 324, 325, 327, 328, 331, 334, 342, 342, 349, 349, 829, 837, 838, 838, 839, 839, 848, 855, 863, 872, 888, 892, 912, 912, 914, 914], "ζ = 1/2": [-23, -23, 25, 25, 26, 26, 39, 39, 44, 44, 46, 46, 46, 46, 52, 52, 63, 63, 64, 64, 68, 68, 70, 70, 76, 76, 78, 78, 86, 86, 90, 90, 95, 95, 105, 105, 105, 105, 112, 112, 115, 115, 118, 118, 120, 120, 131, 131, 302, 302, 307, 307, 311, 311, 315, 315, 316, 316, 325, 325, 327, 327, 333, 333, 342, 342, 349, 349, 832, 832, 838, 838, 839, 839, 852, 852, 867, 867, 890, 890, 912, 912, 914, 914]}}, "density_of_states": {"bin_width_cm-1": 50, "percent_of_modes": [12, 27, 17, 0, 0, 0, 24, 0, 0, 0, 0, 0, 0, 0, 0, 0, 7, 7, 5], "percent_imaginary": 1.4}, "mean_frequency_cm-1": null, "zero_point_energy_meV_per_atom": null, "vibrational_entropy_J_per_K_mol_atoms": null, "isochoric_heat_capacity_J_per_K_mol_atoms": null}, "structure": {"cell": {"a": 8.115, "b": 6.341, "c": 11.11}, "sites": [["Rb", "4c", 0.0006, 0.25, 0.2078], ["Rb", "4c", 0.3364, 0.25, 0.925], ["Mo", "4c", 0.282, 0.25, 0.5806], ["O", "4c", 0.1892, 0.25, 0.4357], ["O", "4c", 0.4985, 0.25, 0.5678], ["O", "8d", 0.2154, 0.0222, 0.6586]], "relaxed_in": "r²SCAN", "starting_structure": "a calculated one from the Materials Project"}, "ground_state": {"method": "r²SCAN", "program": "our DFT code", "energy_above_hull_meV_per_atom": 7, "magnetic_order": "none"}, "notes_on_the_results": {"notes": ["There are imaginary modes at 5 of the 8 wavevectors that were calculated. The lowest calculated mode is 37i cm⁻¹ at q = (1/2, 0, 0). It has 80% of its kinetic energy on O and 17% on Rb. O moves furthest. So the crystal would distort at 0 K, unless zero-point motion prevents it. Heat can make such a structure stable, which harmonic phonons can't show.", "The sums over the modes don't count as values, since they need every mode to be real. With every imaginary mode, which is 1.4% of all, taken as a real one of the same size, the sums over the zone give a mean frequency of 286 cm⁻¹, a zero-point energy of 53.2 meV per atom, and at 298 K an entropy of 34.4 and a heat capacity of 20.2 J/(K·mol of atoms). The lowest gap in the spectrum runs from 154 to 300 cm⁻¹.", "The remaining notes are on the crystal's structure and ground state.", "The crystal lies 7 meV per atom above another structure of this formula, a measured one (COD 2107023) in space group C2/m."]}, "run_times": {"this_property": ["Our DFT code, r²SCAN single point (28 atoms, 32 k-points): 27 s on 4 vCPUs (AMD EPYC).", "Our DFT code, r²SCAN single point, 109 runs: from 9 s (28 atoms, 32 k-points) to 73 s (56 atoms, 16 k-points) on 16 vCPUs, summing to 48 min.", "Our DFT code, r²SCAN DFPT permittivity and Born charges with their ground state (28 atoms, 18 k-points, further k-points of its own for the field's response): 3.5 min on 4 vCPUs (AMD EPYC 7R43).", "phonopy, phonon spectrum and thermal properties from given force constants (28 atoms): 6 s on 4 vCPUs (AMD EPYC).", "phonopy, phonon density of states from given force constants (28 atoms): 2 s on 4 vCPUs (AMD EPYC).", "phonopy, phonon dispersion from given force constants (28 atoms): 2 s on 4 vCPUs (AMD EPYC).", "Together these used 13 vCPU-hours."]}}